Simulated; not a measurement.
{"material": "amorphous As₂₂Sb₂₂Te₃₂Se₂₄", "nominal_atomic_percent": {"As": 22.0, "Sb": 22.0, "Se": 24.0, "Te": 32.0}, "how_its_cells_were_made": "A learned potential (a NEP) cooled 6 melts of about 100 atoms (starting temperature 1200 K) at 0.7 K/ps, under 0.3 GPa, and another, PET-MAD, annealed them. VASP, in r²SCAN+rVV10 without spin, then relaxed each glass's atoms and volume at 0 K. The melts were cooled under a load, which was chosen to bring six trial glasses near their measured densities. So fast a quench leaves more disorder than a real glass has, and the composition may really crystallise or unmix.", "cell": "Number 4 of 6. One cell's values scatter about the glass's.", "atoms_in_the_cell": {"As": 22, "Sb": 22, "Se": 24, "Te": 32}, "structure": {"method": "A learned potential's quench, last relaxed in r²SCAN+rVV10 by our DFT code.", "cubic_cell_side_angstrom": 14.669, "positions_angstrom": {"As": [[4.33, 12.58, 5.53], [4.05, 3.26, 7.33], [1.49, 0.07, 13.32], [3.02, 10.51, 6.08], [11.05, 13.66, 10.99], [1.68, 4.73, 12.64], [0.88, 4.61, 9.02], [3.32, 5.36, 1.9], [7.81, 14.33, 3.86], [4.51, 3.99, 5.02], [0.29, 6.24, 11.28], [2.11, 7.62, 10.37], [6.02, 3.73, 12.23], [9.74, 2.08, 9.67], [8.9, 14.42, 9.99], [3.15, 0.82, 2.5], [4.99, 5.89, 12.94], [5.1, 1.02, 6.96], [0.95, 7.64, 6.87], [2.54, 6.28, 8.24], [11.09, 7.6, 0.84], [13.9, 11.33, 6.51]], "Sb": [[8.12, 5.16, 4.05], [6.56, 10.01, 3.32], [13.16, 8.31, 12.33], [10.0, 10.96, 7.84], [13.54, 2.93, 10.9], [11.35, 3.46, 3.1], [5.85, 12.57, 8.45], [5.78, 14.21, 12.68], [9.94, 5.41, 11.98], [0.26, 3.98, 4.9], [14.08, 0.53, 2.7], [0.18, 11.72, 11.28], [6.93, 6.46, 0.07], [6.38, 7.18, 10.95], [8.38, 11.83, 14.51], [0.2, 11.28, 4.0], [6.36, 8.6, 6.72], [9.98, 0.76, 0.75], [9.81, 6.87, 7.8], [12.77, 14.12, 8.95], [14.09, 11.15, 0.55], [12.16, 7.28, 3.33]], "Se": [[12.71, 6.43, 14.12], [14.58, 3.23, 13.29], [2.25, 7.06, 0.53], [12.76, 12.09, 2.68], [4.19, 8.8, 4.92], [12.56, 1.5, 0.76], [11.99, 10.09, 14.19], [6.82, 13.85, 0.44], [7.12, 10.93, 5.73], [10.61, 13.15, 14.46], [9.87, 5.53, 1.64], [13.44, 5.1, 2.62], [5.42, 6.28, 2.4], [10.26, 4.32, 5.35], [8.28, 14.34, 6.3], [0.8, 9.66, 12.74], [1.31, 2.4, 2.22], [7.47, 1.72, 7.13], [8.34, 8.73, 8.84], [14.62, 0.62, 10.52], [7.98, 0.78, 12.01], [12.94, 1.74, 4.7], [2.55, 3.67, 10.61], [10.05, 0.36, 3.33]], "Te": [[9.07, 11.04, 2.43], [2.21, 14.23, 5.27], [6.38, 5.11, 6.43], [11.69, 1.88, 7.97], [11.68, 6.2, 9.87], [13.74, 13.4, 13.36], [0.29, 9.01, 9.06], [7.92, 4.8, 10.06], [13.63, 5.9, 6.64], [1.5, 2.51, 7.31], [1.01, 13.06, 7.47], [6.51, 1.96, 3.88], [8.44, 7.9, 4.72], [5.13, 9.82, 11.97], [7.05, 11.56, 10.85], [11.71, 12.73, 6.16], [2.51, 5.86, 4.49], [11.17, 11.07, 10.47], [5.48, 9.45, 0.1], [4.8, 12.35, 3.02], [2.72, 12.8, 11.96], [4.03, 10.38, 8.54], [4.27, 0.09, 9.31], [7.79, 3.78, 14.18], [4.06, 1.85, 13.18], [5.17, 2.07, 1.32], [8.57, 8.01, 12.51], [0.06, 8.58, 3.2], [11.58, 8.9, 6.8], [3.0, 9.36, 1.31], [11.01, 2.3, 12.04], [2.35, 13.56, 0.88]]}}, "density": {"method": "The volume that VASP's r²SCAN+rVV10 gave after the learned potential's quench.", "known_error": "It was about 4% under the measured density in 32 chalcogenide glasses and films.", "g_per_cm3": 5.42}, "thermal_conductivity": {"method": "Calculated by the harmonic theory of Allen and Feldman, in r²SCAN+rVV10 without spin, by our plane-wave PAW DFT code. That relaxed the cell's atoms again at its volume, to 0.003 eV/Å, and found its force constants by perturbation theory, at 300 eV and Γ. They were interpolated to 4×4×4 wavevectors. The long-ranged forces of the Born charges are left out in this cell, and the levels there are smeared by 0.05 eV. A mode's diffusivity sums its couplings to the others by the heat flux, and we gave that sum's delta function a Gaussian's standard deviation of 0.31 meV, which is four spacings of the lower half of the modes. The modes have Bose–Einstein statistics, and the structure is frozen at every temperature. Anharmonicity, the long free paths of sound waves, any electrons' heat and a film's interfaces are left out.", "known_error": "It usually reads low, and it failed its check on changes. For about 35 chalcogenide glasses and films at room temperature, it gave a median of about 0.75 of the measured value, and 0.6 to 1.15 for eight in ten. Most bulk selenides read about 0.7, as did Ge₂Sb₂Te₅, the best-measured film, while one laboratory's films and two Te-rich glasses mostly read high. It followed the changes among bulk Ge–Ga–Se glasses, but among like tellurides it did worse than assuming none. Other temperatures are unchecked, and many such glasses soften or crystallise below 600 K.", "at_300_k_w_per_m_k": 0.141, "along_x_y_and_z_at_300_k_w_per_m_k": [0.141, 0.143, 0.14], "by_temperature_w_per_m_k": {"100 K": 0.132, "150 K": 0.137, "200 K": 0.139, "250 K": 0.141, "300 K": 0.141, "400 K": 0.142, "500 K": 0.142, "600 K": 0.142}, "notes_on_the_results": {"cautions": ["Its response to a field was very uneven, or off by over 10% by the program's estimate, so it was run again without the field."]}}, "run_times": ["r²SCAN+rVV10 relaxation, perturbation theory with a field and Allen–Feldman sums in our DFT code (100 atoms): 1,172 s on 16 vCPUs (AMD EPYC).", "r²SCAN+rVV10 relaxation, perturbation theory and Allen–Feldman sums in our DFT code (100 atoms): 1,190 s on 16 vCPUs (AMD EPYC)."]}